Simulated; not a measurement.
{"formula": "Ce6Ni6P17", "space_group": "I-43m", "property": "magnetic ground state among collinear orders", "method": {"name": "r²SCAN", "program": "dft", "known_error": "On compounds of Ce, Yb and the actinides in our tests, it told rightly whether a magnet has a net moment or is an antiferromagnet in 29 of 41, and gave moments to 30 of 43 that have no magnetic order. Its competing phases and elements may have used any of our builds. Put on one zero, their energies agreed within 0.13 meV per atom in nine of ten, but about one magnetic run in fifty ended in another state."}, "notes": ["The moments are spins alone, and a site's is that within a sphere whose radius is about 0.4 of its atom's shortest bond.", "The polarisation is averaged over about 0.1 eV.", "r²SCAN leaves the 4f electron of trivalent Ce at the Fermi level, which can make an insulator a metal. A partly filled 4f shell has several states in r²SCAN, and a calculation can end in one that is up to 0.1 eV per atom above the lowest.", "r²SCAN can give a metal moments that are too large, or that the real one lacks, and can choose the wrong order.", "The moment on Ce is the spin alone, without the orbital moment, which opposes the spin and is usually larger."], "caution": "Some of these results are doubtful; see the notes after them.", "values": {"magnetic_order": "ferrimagnetic", "kind_of_order_is_decided_in_this_method": false, "net_moment_μB_per_formula_unit": 1.89, "magnetisation_T": 0.043, "site_moments_μB": {"Ce": [0.91, -0.91]}, "spin_polarisation_at_fermi_level_percent": 22, "list_of_orders_from_another_structure_or_filling": [{"order": "spins opposed in 2/3 of the Ce–Ce pairs at 4.14 Å and 1/3 at 4.22 Å", "energy_meV_per_magnetic_atom": -100}, {"order": "parallel spins with another filling of the orbitals", "energy_meV_per_magnetic_atom": -88}, {"order": "the ground state's order (spins opposed in 2/3 of the Ce–Ce pairs at 4.14 Å and none at 4.22 Å)", "energy_meV_per_magnetic_atom": -80}, {"order": "spins opposed in 2/3 of the Ce–Ce pairs at 4.14 Å and all at 4.22 Å", "energy_meV_per_magnetic_atom": -58}, {"order": "parallel spins", "energy_meV_per_magnetic_atom": 0}]}, "structure": {"cell": {"a": 10.101}, "sites": [["Ce", "12e", 0.2896, 0, 0], ["Ni", "12d", 0.25, 0.5, 0], ["P", "2a", 0, 0, 0], ["P", "8c", 0.213, 0.213, 0.213], ["P", "24g", 0.2001, 0.2001, 0.4323]], "relaxed_in": "r²SCAN", "starting_structure": "a calculated one from the Materials Project"}, "measured": ["The measured magnetic order of its Ce atoms is antiferromagnetic, from magnetisation, heat capacity and resistivity, on powders and single crystals, at low temperature (Franco et al., Physical Review B, 2024).", "A real order can be non-collinear, or repeat over a longer distance than any of the few arrangements that are calculated."], "ground_state": {"method": "r²SCAN", "program": "dft", "energy_above_hull_meV_per_atom": 3}, "notes_on_the_results": {"notes": ["By their coarse meshes of k-points, the list's energies can be several meV off.", "The runs in the list of orders had another structure, spin state or filling of the orbitals than the ground state, so their energies don't measure the coupling of its spins.", "The magnetic order is undecided, since the lowest states are too close to rank with confidence. One of them has a net moment of 3.8 μB per formula unit, and the values are for another. Spins are opposed in 2/3 of the Ce–Ce pairs at 4.14 Å and in none at 4.25 Å.", "This is the lowest state found from 13 collinear starts. The list's distances and energies, per Ce, are from rougher runs with fewer k-points, on the structure to which parallel spins first relaxed. With the full k-points, this state lies 6.0 meV per Ce below parallel spins. The order that is lowest in the list has no final run to set against this one, so the pattern of the opposed spins is in doubt. The list leaves out further states, from −57 up.", "Parallel spins gain 57 meV per Ce by a distortion that changes the crystal's symmetry, to which an opposed order led, and the comparison allows for that. Much of that gain may come from another filling of the f orbitals, and not from the atoms' moves."]}}